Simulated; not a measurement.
{"formula": "MnAsO4·H2O", "space_group": "C2/c", "property": "lattice thermal conductivity", "of": {"temperature_K": 600}, "method": {"name": "the phonons' Boltzmann equation with three-phonon, four-phonon and isotope scattering but none by spins, and wave-like tunnelling between branches, on forces from r²SCAN+U", "program": "The DFT code, phono3py 4.13 and FourPhonon 1.3, with our own scripts for the force constants", "known_error": "In our tests near 300 K, some in PBEsol, crystals that were too anharmonic for this method or had imaginary modes came out at 0.3 to 4 times the measured value."}, "notes": ["The crystal is taken as perfectly ordered, and any mixing of its elements on one kind of site, as in a solid solution, would usually lower the conductivity, and greatly if their masses differ widely.", "The forces are those of the antiferromagnetic state that was calculated, at 0 K. Heat that the spins carry is left out, and so is their scattering of phonons. That scattering would lower the lattice's part, above all where the spins are disordered. In our test at 300 K, MnF₂, MnO and MnTe, and NiO and Fe₂O₃ with a U, came out at 0.7 to 1.4 times their measured conductivities, but Cr₂O₃ at 3.4 times.", "An element's sites are numbered in the order in which the structure lists them.", "Wavevectors q are in the reciprocal axes of the conventional cell.", "The remaining notes are on the crystal's structure and ground state.", "In our tests on oxides, the gap in r²SCAN with a U missed measured ones by 0.5 eV on average, and was about as often too wide as too narrow.", "r²SCAN+U can choose the wrong magnetic order, or give one to a crystal that really has none."], "caution": "Some of these results are doubtful; see the notes after them.", "values": {"conductivity_W_per_m_K": null}, "structure": {"cell": {"a": 6.995, "b": 7.906, "c": 7.485, "beta": 111.78}, "sites": [["Mn", "4c", 0.25, 0.25, 0], ["H", "8f", 0.0827, 0.0324, 0.7004], ["As", "4e", 0, 0.4303, 0.25], ["O", "4e", 0, 0.8932, 0.25], ["O", "8f", 0.0278, 0.3089, 0.077], ["O", "8f", 0.2154, 0.4505, 0.8462]], "relaxed_in": "r²SCAN+U (U = 1.7 eV on Mn)", "starting_structure": "a calculated one from the Materials Project"}, "ground_state": {"method": "r²SCAN+U", "program": "dft", "energy_above_hull_meV_per_atom": 0, "magnetic_order": "antiferromagnetic"}, "notes_on_the_results": {"notes": ["The conductivity isn't settled, since the calculation gives its phonons a mean width of 9.3% of their frequencies, which is too wide for the method, whose limit is 8%. That width may be the method's error, since the crystal has stiff bonds, with phonons up to 3327 cm⁻¹, and where such bonds swing, as in a molecular ion, this method can overstate four-phonon scattering. Without four-phonon scattering, whose calculated rates are unsure once they are so high, the mean width would be 3.7%. The fitted force constants give no imaginary phonon.", "The solution itself came to 3.18 W/(m K), as a mean over directions. That and the figures below may be far off, and count as no values. In our tests, crystals that were too anharmonic mostly came out at 0.4 to 0.9 times their measured conductivities, but CuI at 4 times. The force constants were fitted to the forces in 40 randomly displaced supercells, with Born charges found by perturbation theory with PBEsol+U, on the crystal as relaxed in that, with a U of 3.9 eV on Mn.", "By direction, the solution came to 3.72 W/(m K) along a, 3.54 along b and 3.04 along c, and its principal values are 1.91, 3.54 and 4.09. The lowest lies 24° from the normal to a and b.", "The heat capacity is 3.11 MJ/(m³ K). In displacements as large as classical thermal motion's, the cubic forces are 24% of the harmonic ones. The strongest bonds set that figure, which says little of a loosely held atom. Over all the modes, most of which carry little heat, the phonons' widths are on average 9.3% of their frequencies, and would be 3.7% without four-phonon scattering. Four-phonon collisions make 25% of the scattering of those that carry the heat.", "Half of the heat is carried by phonons below 69 cm⁻¹, and nine tenths below 198, in a spectrum that reaches 3327 and whose widest gap runs from 1620 to 3261. Half is carried by free paths of over 9.9 nm, in modes that hold 1.3% of the heat capacity. Half is carried by phonons that are faster than 2.8 km/s, and half by those that live longer than 3.3 ps. These medians follow whichever modes still carry the heat, so more scattering can raise them. Those figures are of the mean over directions. In the worst one, half of the heat is carried by modes that hold 0.65% of the heat capacity, and the carriers' velocities have a median component that way of 1.7 km/s, and their lifetimes a median of 3.9 ps. In the best, those are 0.89%, 2.2 km/s and 3.0 ps.", "By frequency, in steps of 50 cm⁻¹ from zero, the shares of the heat are 29, 41, 13, 8, 3 and 2%, with 5% above 300. By branch, counted from the lowest at each wavevector, the first 6 carry 24, 24, 24, 4, 3 and 2%, and the other 48 together 18%.", "These are the 8 modes with the largest shares of the heat on this mesh of 350 wavevectors, each with its number of equivalent wavevectors, its frequency, speed and lifetime, and their joint share: branch 3 at q = (0, 1/5, 0), ×2, 45 cm⁻¹, 5.3 km/s, 13 ps, 3.5%; branch 3 at q = (0, 0, 1/5), ×2, 48 cm⁻¹, 5.4 km/s, 11 ps, 3.2%; branch 3 at q = (1/7, 0, −1/5), ×2, 62 cm⁻¹, 6.1 km/s, 6.0 ps, 2.3%; branch 2 at q = (1/7, 1/5, −1/5), ×4, 40 cm⁻¹, 3.0 km/s, 12 ps, 1.8%; branch 3 at q = (0, 1/5, 1/5), ×4, 63 cm⁻¹, 4.2 km/s, 5.2 ps, 1.6%; branch 3 at q = (1/7, 1/5, −1/5), ×4, 74 cm⁻¹, 5.4 km/s, 3.0 ps, 1.5%; branch 3 at q = (1/7, 0, 0), ×2, 37 cm⁻¹, 5.2 km/s, 6.9 ps, 1.5%; branch 1 at q = (1/7, 1/5, 0), ×4, 27 cm⁻¹, 2.6 km/s, 14 ps, 1.5%. The modes nearest Γ also stand for the longer waves that the mesh misses, so their shares, and those of the lowest frequencies, depend on the mesh. The four-phonon rates are sampled at random, so the lifetime and share of a mode that is scattered mostly that way can be far off.", "It would be 29% higher without four-phonon scattering, the same with one isotope of each element, and the same by relaxation times, which treat every collision as resisting the flow. Tunnelling between modes gives 27% of it, or 0.85 W/(m K), which is left out of the shares of the heat above. Our own correction for the longest sound waves, which phono3py's mesh samples poorly, gives 10% of the conductivity. In grains of 100 nm, whose walls scatter every phonon, it is 2.84 W/(m K), or 89% as much. That includes 0.85 W/(m K) of tunnelling, which was calculated again with the walls' scattering added to the modes' widths. Of the heat in those grains, tunnelling aside, half is carried below 76 cm⁻¹ and nine tenths below 217, and the lowest three branches carry 69%. With tunnelling, the conductivity within such a grain is 3.41 W/(m K) along a, 3.14 along b and 2.68 along c. Tunnelling isn't calculated again for the mean values without four-phonon scattering and with one isotope of each element, but is held at 0.85 W/(m K).", "By the fitted force constants, the lowest optical mode at Γ is 81 cm⁻¹, with 69% of its kinetic energy on O (46% on O2 and 17% on O3) and 30% on As; and the lowest mode of the waves that double the cell, at q = (0, 0, 1/2), is 52 cm⁻¹, with 42% of its kinetic energy on As, 39% on O (21% on O2 and 15% on O3) and 19% on Mn. A mode can be low because its atoms are heavy, so these shares needn't show which atom is held most loosely.", "At 600 K its phonons are strongly damped. Heat then also shifts their frequencies, which is left out, and can change the value by a third or more. The widths and the four-phonon share may be too high, and the conductivity too low, since the crystal has stiff bonds, with phonons up to 3327 cm⁻¹, and where such bonds swing, as in a molecular ion, this method can overstate four-phonon scattering. Hydrogen's zero-point motion is large, and its effect on the force constants is left out. In our test, r²SCAN gave LiH 1.5 times its measured conductivity, and NaH 3 times a pressed pellet's.", "A separate calculation of its harmonic spectrum, by frozen waves, found no imaginary mode at its own wavevectors."]}, "run_times": {"this_property": ["Drawing of randomly displaced supercells: 3 s on 4 vCPUs (AMD EPYC).", "r²SCAN+U single point, 44 runs (spin-polarised): from 20 s (144 atoms, 2 k-points) to 2.0 min (180 atoms, 2×2×2 k-mesh) on 16 vCPUs, summing to 36 min.", "PBEsol+U single point, 2 runs (36 atoms, 24 k-points, spin-polarised): 19 to 21 s each on 4 vCPUs (AMD EPYC).", "PBEsol+U single point (36 atoms, 120 k-points, spin-polarised): 18 s on 16 vCPUs (AMD EPYC).", "PBEsol+U search for the lowest filling of the orbitals (36 atoms, 8 k-points, spin-polarised, light settings): 13 s on 4 vCPUs (AMD EPYC).", "PBEsol+U relaxation (36 atoms, 24 k-points, spin-polarised, 7 steps): 15 s on 16 vCPUs (AMD EPYC).", "PBEsol+U single point with band energies, 2 runs (36 atoms, 120 k-points, spin-polarised): 21 s (bands at 22 k-points) and 33 s (bands at 84 k-points) on 16 vCPUs (AMD EPYC).", "PBEsol+U DFPT permittivity and Born charges with their ground state (36 atoms, 40 k-points, further k-points of its own for the field's response, spin-polarised): 52 s on 16 vCPUs (AMD EPYC).", "phono3py and FourPhonon, phonon Boltzmann transport with three-phonon scattering and randomly sampled four-phonon processes, after a fit of force constants to given forces (18 atoms, 350 three-phonon q-points): 5.7 min on 16 vCPUs (AMD EPYC).", "Together these used 12 vCPU-hours."]}}